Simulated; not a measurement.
{"formula": "K3InNp2S6", "space_group": "C2/m", "property": "Mössbauer parameters", "of": {"nucleus": "237Np"}, "method": {"name": "r²SCAN+rVV10", "program": "dft", "known_error": "In our tests its isomer shifts missed 6 measured ones by 6 mm/s on average, of a range of 92."}, "notes": ["The parameters are for atoms at rest. They are calculated with harder PAW data than usual. Velocities are for the γ ray of 59.54 keV. The coupling is eQVzz, for the ground level's tabulated quadrupole moment Q of +3886 mb (Stone, IAEA, INDC(NDS)-0833, 2021).", "The isomer shift is against NpAl₂, from the density at the nucleus by a straight line that is fitted to the measured shifts of 6 sites. So few sites, of which only one is in a metal, make the known error itself unsure. The one of Np(VI) was missed by 16 mm/s when it was left out of the fit. We haven't compared this nucleus's calculated couplings with measured ones.", "Spin–orbit coupling is left out, which can move the gradients at and beside In and Np. In our tests it moved some heavy elements' by next to nothing, and Bi's in Bi₂Se₃ by over half.", "The gradients are those of the magnetic state, whose order, uneven filling of the orbitals or slight distortion can give a site a gradient or an asymmetry that the structure's symmetry forbids.", "The remaining notes are on the crystal's structure and ground state.", "A partly filled 5f shell has several states in r²SCAN, and a calculation can end in one that is up to 0.1 eV per atom above the lowest, with another gap and another ranking of the magnetic orders.", "The ground state's moments on neptunium are the spins alone, without the orbital moments that spin–orbit coupling brings. The real moments on neptunium, and their order, may be quite different, or they may vanish.", "r²SCAN puts the filled 5f levels of neptunium too high and the empty ones too low, so the real gap may be much wider than r²SCAN's.", "With spin–orbit coupling a gap in r²SCAN+rVV10 is usually too narrow, so it needn't be nearer the real one than the gap without.", "r²SCAN+rVV10 can choose the wrong magnetic order, or give one to a crystal that really has none."], "caution": "The crystal's structure or ground state is in some doubt; see the notes after the results.", "values": {"sites": {"Np": {"isomer_shift_mm_per_s": 20, "quadrupole_coupling_mm_per_s": null}}}, "structure": {"cell": {"a": 7.071, "b": 12.25, "c": 7.617, "beta": 108.06}, "sites": [["K", "2a", 0, 0, 0], ["K", "4g", 0, 0.3325, 0], ["In", "2d", 0, 0.5, 0.5], ["Np", "4h", 0, 0.1665, 0.5], ["S", "4i", 0.2481, 0, 0.7039], ["S", "8j", 0.2719, 0.1601, 0.2961]], "relaxed_in": "r²SCAN+rVV10", "starting_structure": "a calculated one from the Alexandria database"}, "ground_state": {"method": "r²SCAN+rVV10", "program": "dft", "energy_above_hull_meV_per_atom": 37, "magnetic_order": "ferromagnetic", "kind_of_order_is_decided_in_this_method": false}, "notes_on_the_results": {"notes": ["At Np the calculation gives a quadrupole coupling eQVzz of +37.86 mm/s, from Vzz = +19.3 at 58° to its shortest bond (to S) and η = 0.00, with Vzz in 10²¹ V/m².", "No quadrupole coupling is given as a value, since the f shell may be partly filled, and this calculation can't be relied on for which of its orbitals are filled.", "No hyperfine field is given, since at Np it usually comes mostly from the 5f electrons' orbital moment, which needs spin–orbit coupling.", "The remaining notes are on the crystal's structure and ground state.", "The magnetic order is undecided, since the lowest states are too close to rank with confidence."]}, "run_times": {"this_property": ["r²SCAN+rVV10 single point with electric field gradients (12 atoms, 192 k-points, spin-polarised, 800 eV cutoff): 2.7 min on 16 vCPUs (Intel Xeon)."]}}